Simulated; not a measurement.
{"formula": "CrN2", "space_group": "P-6m2", "property": "band gap under pressure", "method": {"name": "r²SCAN, from cells of slightly less and more volume with the shape and atoms relaxed, at 0 K", "program": "dft", "known_error": "In our tests of r²SCAN on nine mostly stiff crystals without moments, the gap's dE/d ln V was on average 1.0 eV from the measured one and its dE/dP 7 meV per GPa, though a soft crystal's error per GPa can be many times that."}, "caution": "The crystal's structure or ground state is in some doubt; see the notes after the results.", "values": {"gap_slope_with_pressure_meV_per_GPa": 4.1, "gap_slope_with_log_volume_eV": -1.36, "least_direct_gap_slope_with_log_volume_eV": -2.1, "hydrostatic_bulk_modulus_GPa": 328}, "measured": ["Measured on CrN2 (P63/mmc): bulk modulus 286 GPa (in situ high-pressure X-ray diffraction)."], "structure": {"cell": {"a": 2.707, "c": 3.678}, "sites": [["Cr", "1a", 0, 0, 0], ["N", "2h", "1/3", "2/3", 0.3169]], "relaxed_in": "r²SCAN", "starting_structure": "a calculated one from the Alexandria database"}, "ground_state": {"method": "r²SCAN", "program": "dft", "energy_above_hull_meV_per_atom": 254, "band_gap_eV": 0.58, "magnetic_order": "none"}, "notes_on_the_results": {"notes": ["With 2% less and more volume (steps of 0.02 in ln V), and the shape and atoms relaxed, the pressure changes by +6.84 and −6.27 GPa, which is a bulk modulus of 328 GPa. Each 1% of volume changes a by 0.42% and c by 0.16%.", "The r²SCAN gap changes by +28 meV when squeezed and by −27 meV when stretched, so dE/d ln V is −1.36 eV and dE/dP is 4.1 meV per GPa.", "The least direct gap changes by +43 meV when squeezed and by −41 meV when stretched, so its dE/d ln V is −2.10 eV and its dE/dP is 6.4 meV per GPa.", "The remaining notes are on the crystal's structure and ground state.", "Another structure of this formula, one built by analogy in space group P6_3/mmc, lies 18 meV per atom below the crystal.", "At its size, the gap in r²SCAN is typically 20 to 40% too narrow, by our tests, and can be under half the real one."]}, "run_times": {"this_property": ["r²SCAN relaxation in a fixed cell, 5 runs (3 atoms, 1,960 k-points): from 6 s (1 step) to 10 s (3 steps) on 4 vCPUs (AMD EPYC), summing to 38 s.", "r²SCAN single point with band energies, 3 runs (3 atoms, bands at 104 k-points): from 5 s (1,296 k-points) to 5 s (1,089 k-points) on 4 vCPUs (AMD EPYC), summing to 15 s.", "Together these used 3.5 vCPU-minutes."]}}